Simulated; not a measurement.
{"formula": "LaCuTeS", "space_group": "P2_1/c", "property": "doping limits", "method": {"name": "r²SCAN supercells of the charged native defects, at one k-point, corrected for their size, and set against HSE06's band edges", "program": "VASP 6.6.1, with our DFT code for the band edges and the permittivity, and pydefect 0.10.1 for the correction", "known_error": "Where two crystals' limits differed by 0.75 eV or more, the one with the lower value had reached the higher measured carrier density in 26 of 26 p-type pairs, mostly against three oxides, and 36 of 47 n-type ones, and in wide gaps the limits can be too hopeful by 0.7 eV or more."}, "notes": ["The limits are from vacancies of La, Cu, Te and S; interstitial La, Cu, Te and S; the antisites S on La, S on Cu, Te on La, Te on Cu, La on S, La on Te, La on Cu, Cu on S, Cu on Te and Cu on La. Net charges are in brackets, with any spin. With its electrons paired, each is taken at its usual charges, or, if it has none, at growing charges of both signs, up to one that is too great for it, and beyond 4 only as far as its ions' full charges lead. Unpaired electrons are tried where one of those states has a level for them. A listed state needn't be the defect's stable one anywhere in the gap, and at a high charge may include carriers that the host traps beside it. The supercell has 48 atoms, and its images lie 10.2 Å apart. There, at one mean-value k-point, away from Γ, VASP relaxed 104 defect structures with PBEsol, and then, with r²SCAN, each defect's best at each charge that it held. A relaxation stops, often at its first step in the second functional, once it is predicted to gain under 4 meV more in the first or 8 meV in the second, and that gain is counted. One that runs out of steps may have up to 50 meV left. The size correction (after Kumagai and Oba) uses a static permittivity of 20 to 26 by axis.", "A limit is the Fermi level at which the first of these native defects costs nothing, and says nothing of whether a dopant dissolves or is shallow.", "The remaining notes are on the crystal's structure and ground state.", "r²SCAN puts Cu's and Ag's filled d levels too high, so such a compound's gap is typically 0.6 to 1.1 eV too narrow, and can close.", "With spin–orbit coupling a gap in r²SCAN is usually too narrow, so it needn't be nearer the real one than the gap without."], "structure": {"cell": {"a": 6.514, "b": 7.792, "c": 7.512, "beta": 94.69}, "sites": [["La", "4e", 0.1428, 0.0292, 0.2765], ["Cu", "4e", 0.4289, 0.6541, 0.4564], ["Te", "4e", 0.3805, 0.1088, 0.7228], ["S", "4e", 0.0948, 0.7277, 0.4999]], "relaxed_in": "r²SCAN", "starting_structure": "a measured one from the Crystallography Open Database"}, "values": {"host_band_gap_eV": 1.07, "p_type_limit_above_valence_band_eV": -0.37, "n_type_limit_below_conduction_band_eV": 0.36, "growth_for_these_limits": "the best for each doping"}, "ground_state": {"method": "r²SCAN", "program": "our DFT code", "energy_above_hull_meV_per_atom": 0, "magnetic_order": "none"}, "notes_on_the_results": {"notes": ["Aligned by the mean electrostatic potential, HSE06's valence-band top lies 0.37 eV below r²SCAN's, and its conduction-band bottom level with r²SCAN's, whose gap is 0.69 eV with the supercell's settings. These values leave out spin–orbit coupling, which narrows the ground state's gap by 0.14 eV. The chemical potentials are bounded by the crystal's competing phases, calculated in our DFT code with r²SCAN at 0 K. Any lower form of its own formula is ignored.", "p-type limit: −0.37 eV, counted from the valence-band top into the gap, and so inside the band. Only with the Fermi level there would interstitial Cu (+) cost nothing. This is in the growth that favours p-type doping most, with chemical potentials, counted from the elements at 0 K, of −4.91 eV for La, −0.12 eV for Cu, −0.07 eV for Te and −0.92 eV for S, in equilibrium with solid La₂TeS₂ (structure by analogy), solid CuTe from our own calculations and solid La₂S₃ from the Materials Project. The limit depends on how stable solid La₂TeS₂ and solid CuTe really are, for which only a predicted structure was used.", "In that growth, with the Fermi level at the valence-band top, the formation energies, in the order in which the donors would pin it, are 0.37 eV for interstitial Cu (+), 1.51 eV for the Te vacancy (2+), 2.75 eV for Cu on S (3+), 1.91 eV for the S vacancy (2+), 5.12 eV for La on Te (5+), 3.64 eV for interstitial La (3+), 6.14 eV for La on S (5+), 2.60 eV for La on Cu (2+), 5.27 eV for La on Te (4+, spin 1/2), 2.67 eV for Cu on S (2+, spin 1/2), 6.08 eV for La on S (4+, spin 1/2), 5.50 eV for La on Te (3+), 4.09 eV for interstitial La (2+, spin 1/2), 2.25 eV for Te on Cu (+), 2.43 eV for Cu on Te (+), 2.46 eV for the S vacancy (+, spin 1/2), 7.39 eV for La on S (3+, spin 1), 2.59 eV for Te on La (+), 2.68 eV for Cu on S (+), 5.95 eV for La on Te (2+, spin 1/2), 7.06 eV for La on S (2+, spin 1/2), 3.64 eV for La on Cu (+, spin 1/2), 6.68 eV for La on Te (+) and 9.34 eV for La on S (+). Where a defect costs more at a greater charge, by these energies it never takes that charge with the Fermi level in the gap. For a lower form of interstitial La (3+) there is only a rough estimate from PBEsol, by which it would pin the Fermi level later. Interstitial Cu (+) has 1 S at 2.22 Å, 2 Cu at 2.39 to 2.46 Å and 2 Te at 2.43 to 2.58 Å.", "n-type limit: 0.36 eV, counted from the conduction-band bottom into the gap. With the Fermi level there, the Cu vacancy (−) costs nothing. This is in the growth that favours n-type doping most, with chemical potentials, counted from the elements at 0 K, of −4.26 eV for La, 0.00 eV for Cu, −0.30 eV for Te and −1.45 eV for S, in equilibrium with elemental Cu, solid La₂TeS₂ (structure by analogy) and solid La₂Te₃ (structure by analogy).", "In that growth, with the Fermi level at the conduction-band bottom, the formation energies, in the order in which the acceptors would pin it, are −0.36 eV for the Cu vacancy (−), 0.28 eV for the La vacancy (3−), 0.78 eV for Cu on La (2−), 2.67 eV for S on La (3−), 2.67 eV for Te on La (3−), 4.82 eV for S on La (5−), 3.92 eV for S on La (4−, spin 1/2), 2.46 eV for Te on La (2−, spin 1/2), 2.50 eV for interstitial S (2−), 2.84 eV for S on La (2−, spin 1/2), 3.05 eV for interstitial Te (2−), 2.10 eV for Te on La (−), 2.37 eV for interstitial S (−, spin 1/2), 2.94 eV for Cu on Te (−), 3.91 eV for S on La (−) and 8.49 eV for La on S (−, spin 1). Where a defect costs more at a greater charge, by these energies it never takes that charge with the Fermi level in the gap. Around the Cu vacancy (−), its nearest S (at first 2.30 Å away) moves about 0.1 Å outwards, its nearest Cu (at first 2.64 Å away) moves about 0.05 Å outwards, and its 3 nearest Te (at first 2.64 to 2.70 Å away) move by under 0.05 Å on average.", "S on La (+), S on Cu (3+), S on Cu (+), S on Cu (2+), Te on La (3+), Te on La (2+), Te on Cu (3+), Te on Cu (2+), Cu on Te (3+) and Cu on Te (2+) are left out, since each doesn't hold that charge here, and takes electrons from the valence band or from distant atoms. The S vacancy (2−), the S vacancy (−), the Te vacancy (2−), the Te vacancy (−), interstitial Te (−), Te on La (5−), Te on La (4−), La on S (3−), La on S (2−), La on Te (−), Cu on S (−), Cu on Te (3−) and Cu on Te (2−) are left out, since each doesn't hold that charge here, and gives electrons to the conduction band or to distant atoms. Whether a defect holds a charge was tested only in PBEsol or r²SCAN, so a state that is left out might be held with the Fermi level between r²SCAN's band edge and HSE06's. The p-type limit lies beyond r²SCAN's own band edge, so such a state could pin the Fermi level sooner. A hole or an electron in a wide orbital that is made of a band's own states is taken to move with that band's edge from r²SCAN to HSE06. The formation energies above include that change, which is 0.74 eV for Te on La (+), 0.74 eV for Te on Cu (+), 0.01 eV for La on S (2+, spin 1/2), 0.74 eV for S on La (−), 0.01 eV for S on La (5−), 0.01 eV for Te on La (3−) and 0.01 eV for La on S (−, spin 1)."]}, "run_times": {"this_property": ["Our DFT code, r²SCAN single point (16 atoms, 24 k-points): 17 s on 4 vCPUs (AMD EPYC).", "Our DFT code, HSE06 single point, 2 runs (16 atoms, 48 k-points): 2.9 min each on 32 vCPUs (AMD EPYC).", "Our DFT code, r²SCAN single point with band energies (16 atoms, 54 k-points, bands at 4 k-points): 23 s on 4 vCPUs (AMD EPYC).", "Our DFT code, r²SCAN DFPT Γ-point phonons, permittivity and Born charges with their ground state (16 atoms, 112 k-points, further k-points of its own for the field's response): 10 min on 16 vCPUs (AMD EPYC).", "pydefect, finite-size charge corrections, 149 runs: 1 to 3 s each on 4 vCPUs (AMD EPYC), summing to 6.2 min.", "Its runs, timed or not, include those on the perfect crystal, and any on an element, but not those behind its hull of competing phases."]}}